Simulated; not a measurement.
{"material": "Ir(111) on TiSi(210) (FeB structure)", "family": "metal films on ceramics with which they would react", "design": {"metal": "Ir(111)", "substrate": "TiSi(210)"}, "interface": "Ir(111) on TiSi(210) (FeB structure)", "metal_structure": "fcc", "model": "A clean film on a clean face, at 0 K. It is strained to a common cell with at least six of its atoms to a layer, and never to a smaller one or a multiple of that, even where the two lattices match, so it usually meets the face at many different sites. The work of adhesion is the work to part them, or twice the metal's surface energy if that is less. The contact angle follows from it by the Young–Dupré equation.", "method": "r²SCAN+rVV10 with PAW at 450 eV, in the DFT code. The learned potential PET-MAD searched for the face's reconstruction and the film's placing, and DFT relaxed the lowest that it found, with the ceramic's lower half held and the film's outer layers rigid. There is no dipole correction. Each material's crystal and surface energy, and an insulator's band edges, were calculated once beforehand, and aren't among this design's timed runs.", "check_against_measurements": {"summary": "This method failed its check. On 45 pairs that would react, changes in the work of adhesion were 1.3 J/m² from those of liquid drops, mostly read at second hand, where 0.45 was allowed and predicting none gives 0.94. Under half of the large changes had the right sign. The drops' works were divided by 0.78, for temperature. A real drop lies on the products of its reaction, while this film lies on the unreacted crystal. The angle was not scored, and the height and any barrier are unchecked.", "properties": {}}, "work_of_adhesion_J_per_m2": 4.72, "work_to_part_J_per_m2": 4.72, "work_to_part_before_sides_relax_J_per_m2": 5.22, "work_to_part_by_PET_MAD_J_per_m2": 4.19, "given_back_as_sides_relax_J_per_m2": {"film": 0.33, "ceramic": 0.18}, "contact_angle_degrees": 51, "metal_surface_energy_J_per_m2": 2.91, "ceramic_surface_energy_mean_of_both_faces_J_per_m2": 1.82, "first_layer_above_highest_ceramic_atom_angstrom": 1.74, "first_layer_to_nearest_ceramic_atom": {"Ir–Si": {"least_angstrom": 2.28, "mean_angstrom": 2.47, "film_atoms": 15, "film_atoms_near_the_least": 14, "near_means_within_angstrom": 0.35}, "Ir–Ti": {"least_angstrom": 2.41, "mean_angstrom": 2.7, "film_atoms": 15, "film_atoms_near_the_least": 11, "near_means_within_angstrom": 0.35}}, "in_the_top_angstrom_of_a_cell_of_the_bare_face": "4 Si and 4 Ti", "area_angstrom2": 97.0, "film_principal_strains": [0.0307, -0.0146], "angle_as_laid_between_film_shortest_in_plane_bond_and_face_shortest_repeat_degrees": 13.7, "k_mesh": [3, 3, 1], "crystals": ["TiSi is indexed in Pnma, with a = 6.490 Å, b = 3.627 Å, c = 4.982 Å, as DFT relaxed it. It started from the Materials Project's entry mp-7092, which PET-MAD relaxed first."], "structure_relaxed_by_PET_MAD": {"cell_angstrom": [[-9.734, 0.0, 0.0], [0.0, -9.964, 0.0], [0.0, 0.0, 27.673]], "elements": ["Si", "Si", "Si", "Si", "Ti", "Ti", "Ti", "Ti", "Ti", "Ti", "Ti", "Ti", "Si", "Si", "Si", "Si", "Si", "Si", "Si", "Si", "Ti", "Ti", "Ti", "Ti", "Ti", "Ti", "Ti", "Ti", "Si", "Si", "Si", "Si", "Si", "Si", "Si", "Si", "Ti", "Ti", "Ti", "Ti", "Ti", "Ti", "Ti", "Ti", "Si", "Si", "Si", "Si", "Si", "Si", "Si", "Si", "Ti", "Ti", "Ti", "Ti", "Ti", "Ti", "Ti", "Ti", "Si", "Si", "Si", "Si", "Ir", "Ir", "Ir", "Ir", "Ir", "Ir", "Ir", "Ir", "Ir", "Ir", "Ir", "Ir", "Ir", "Ir", "Ir", "Ir", "Ir", "Ir", "Ir", "Ir", "Ir", "Ir", "Ir", "Ir", "Ir", "Ir", "Ir", "Ir", "Ir", "Ir", "Ir", "Ir", "Ir", "Ir", "Ir", "Ir", "Ir", "Ir", "Ir", "Ir", "Ir", "Ir", "Ir", "Ir", "Ir", "Ir", "Ir", "Ir", "Ir", "Ir", "Ir", "Ir", "Ir", "Ir", "Ir", "Ir", "Ir", "Ir", "Ir", "Ir"], "positions_angstrom": [[-8.055, -4.233, 5.5], [-8.055, -9.215, 5.5], [-3.188, -3.242, 5.5], [-3.188, -8.224, 5.5], [-5.55, -4.381, 5.908], [-5.55, -9.362, 5.908], [-0.683, -3.094, 5.908], [-0.683, -8.076, 5.908], [-7.527, -1.845, 6.324], [-7.527, -6.827, 6.324], [-2.659, -0.648, 6.324], [-2.659, -5.629, 6.324], [-0.09, -0.666, 6.177], [-0.09, -5.647, 6.177], [-4.957, -1.827, 6.176], [-4.957, -6.809, 6.176], [-1.02, -4.307, 8.049], [-1.02, -9.289, 8.049], [-5.888, -3.167, 8.049], [-5.888, -8.148, 8.049], [-3.328, -3.128, 8.169], [-3.328, -8.11, 8.169], [-8.194, -4.345, 8.169], [-8.194, -9.326, 8.169], [-0.454, -1.851, 8.676], [-0.454, -6.833, 8.676], [-5.322, -0.64, 8.676], [-5.322, -5.622, 8.676], [-2.758, -0.722, 8.822], [-2.758, -5.704, 8.822], [-7.625, -1.769, 8.822], [-7.625, -6.751, 8.822], [-8.533, -3.25, 10.472], [-8.546, -8.216, 10.453], [-3.658, -4.23, 10.478], [-3.675, -9.21, 10.456], [-5.988, -3.119, 10.625], [-5.993, -8.093, 10.628], [-1.115, -4.363, 10.658], [-1.124, -9.348, 10.608], [-3.093, -1.843, 11.186], [-3.083, -6.821, 11.172], [-7.98, -0.644, 11.156], [-7.95, -5.645, 11.194], [-5.413, -0.666, 11.181], [-5.388, -5.647, 11.22], [-0.547, -1.858, 11.215], [-0.538, -6.803, 11.212], [-1.434, -3.205, 13.209], [-1.455, -8.161, 13.011], [-6.271, -4.288, 12.997], [-6.335, -9.278, 12.981], [-8.597, -3.11, 13.086], [-8.64, -8.105, 13.037], [-3.76, -4.287, 13.11], [-3.787, -9.306, 13.048], [-5.851, -1.856, 13.323], [-5.706, -6.895, 13.394], [-0.956, -0.624, 13.307], [-0.774, -5.702, 13.431], [-3.327, -1.697, 13.718], [-3.222, -6.785, 13.718], [-8.205, -0.572, 13.687], [-7.974, -5.696, 13.781], [-10.974, -4.795, 15.622], [-8.361, -4.176, 15.574], [-15.439, -3.58, 15.349], [-12.853, -2.955, 15.614], [-11.512, -7.545, 15.438], [-8.988, -6.896, 15.536], [-6.401, -6.162, 15.651], [-13.568, -5.484, 15.56], [-12.199, -10.157, 15.47], [-9.62, -9.489, 15.447], [-7.013, -8.811, 15.303], [-14.156, -8.178, 15.474], [-10.245, -2.229, 15.333], [-7.595, -11.631, 15.571], [-14.791, -10.786, 15.438], [-12.451, -4.465, 17.849], [-9.835, -3.766, 17.812], [-7.228, -3.136, 17.8], [-14.383, -2.434, 17.754], [-13.074, -7.121, 17.759], [-10.497, -6.438, 17.774], [-7.918, -5.778, 17.825], [-15.039, -5.107, 17.813], [-13.73, -9.731, 17.804], [-11.126, -9.104, 17.754], [-8.527, -8.432, 17.781], [-15.685, -7.777, 17.759], [-11.777, -11.732, 17.776], [-9.19, -11.078, 17.749], [-6.584, -10.412, 17.748], [-13.942, -3.979, 19.96], [-11.346, -3.314, 19.96], [-8.751, -2.65, 19.96], [-6.155, -1.986, 19.96], [-14.591, -6.636, 19.96], [-11.995, -5.971, 19.96], [-9.4, -5.307, 19.96], [-6.804, -4.643, 19.96], [-15.24, -9.292, 19.96], [-12.644, -8.628, 19.96], [-10.048, -7.964, 19.96], [-7.453, -7.3, 19.96], [-13.293, -11.285, 19.96], [-10.698, -10.621, 19.96], [-8.102, -9.957, 19.96], [-10.914, -4.864, 22.173], [-8.318, -4.2, 22.173], [-15.456, -3.536, 22.173], [-12.861, -2.872, 22.173], [-11.563, -7.521, 22.173], [-8.967, -6.857, 22.173], [-6.371, -6.193, 22.173], [-13.51, -5.528, 22.173], [-12.212, -10.178, 22.173], [-9.616, -9.514, 22.173], [-7.02, -8.85, 22.173], [-14.158, -8.185, 22.173], [-10.265, -2.207, 22.173], [-7.669, -11.507, 22.173], [-14.807, -10.842, 22.173]]}, "structure_relaxed_by_DFT": {"cell_angstrom": [[-9.734, 0.0, 0.0], [0.0, -9.964, 0.0], [0.0, 0.0, 27.673]], "elements": ["Si", "Si", "Si", "Si", "Ti", "Ti", "Ti", "Ti", "Ti", "Ti", "Ti", "Ti", "Si", "Si", "Si", "Si", "Si", "Si", "Si", "Si", "Ti", "Ti", "Ti", "Ti", "Ti", "Ti", "Ti", "Ti", "Si", "Si", "Si", "Si", "Si", "Si", "Si", "Si", "Ti", "Ti", "Ti", "Ti", "Ti", "Ti", "Ti", "Ti", "Si", "Si", "Si", "Si", "Si", "Si", "Si", "Si", "Ti", "Ti", "Ti", "Ti", "Ti", "Ti", "Ti", "Ti", "Si", "Si", "Si", "Si", "Ir", "Ir", "Ir", "Ir", "Ir", "Ir", "Ir", "Ir", "Ir", "Ir", "Ir", "Ir", "Ir", "Ir", "Ir", "Ir", "Ir", "Ir", "Ir", "Ir", "Ir", "Ir", "Ir", "Ir", "Ir", "Ir", "Ir", "Ir", "Ir", "Ir", "Ir", "Ir", "Ir", "Ir", "Ir", "Ir", "Ir", "Ir", "Ir", "Ir", "Ir", "Ir", "Ir", "Ir", "Ir", "Ir", "Ir", "Ir", "Ir", "Ir", "Ir", "Ir", "Ir", "Ir", "Ir", "Ir", "Ir", "Ir", "Ir", "Ir"], "positions_angstrom": [[-8.055, -4.233, 5.5], [-8.055, -9.215, 5.5], [-3.188, -3.242, 5.5], [-3.188, -8.224, 5.5], [-5.55, -4.381, 5.908], [-5.55, -9.362, 5.908], [-0.683, -3.094, 5.908], [-0.683, -8.076, 5.908], [-7.527, -1.845, 6.324], [-7.527, -6.827, 6.324], [-2.659, -0.648, 6.324], [-2.659, -5.629, 6.324], [-0.09, -0.666, 6.177], [-0.09, -5.647, 6.177], [-4.957, -1.827, 6.176], [-4.957, -6.809, 6.176], [-1.02, -4.307, 8.049], [-1.02, -9.289, 8.049], [-5.888, -3.167, 8.049], [-5.888, -8.148, 8.049], [-3.328, -3.128, 8.169], [-3.328, -8.11, 8.169], [-8.194, -4.345, 8.169], [-8.194, -9.326, 8.169], [-0.454, -1.851, 8.676], [-0.454, -6.833, 8.676], [-5.322, -0.64, 8.676], [-5.322, -5.622, 8.676], [-2.758, -0.722, 8.822], [-2.758, -5.704, 8.822], [-7.625, -1.769, 8.822], [-7.625, -6.751, 8.822], [-8.553, -3.241, 10.474], [-8.564, -8.209, 10.45], [-3.671, -4.231, 10.483], [-3.691, -9.217, 10.458], [-6.01, -3.11, 10.635], [-6.007, -8.082, 10.625], [-1.134, -4.352, 10.672], [-1.142, -9.349, 10.619], [-3.132, -1.842, 11.173], [-3.114, -6.814, 11.146], [-8.013, -0.638, 11.138], [-7.972, -5.638, 11.17], [-5.433, -0.671, 11.172], [-5.402, -5.646, 11.21], [-0.572, -1.85, 11.212], [-0.555, -6.79, 11.19], [-1.459, -3.192, 13.187], [-1.504, -8.142, 12.95], [-6.309, -4.288, 12.966], [-6.398, -9.276, 12.914], [-8.646, -3.1, 13.079], [-8.699, -8.092, 13.026], [-3.79, -4.288, 13.113], [-3.834, -9.31, 13.045], [-5.904, -1.849, 13.299], [-5.737, -6.91, 13.342], [-1.013, -0.614, 13.286], [-0.794, -5.682, 13.378], [-3.379, -1.707, 13.69], [-3.261, -6.768, 13.677], [-8.262, -0.579, 13.665], [-8.004, -5.728, 13.732], [-11.034, -4.84, 15.581], [-8.41, -4.223, 15.527], [-15.492, -3.609, 15.298], [-12.904, -2.988, 15.596], [-11.554, -7.593, 15.374], [-9.022, -6.936, 15.509], [-6.446, -6.222, 15.617], [-13.62, -5.526, 15.544], [-12.244, -10.208, 15.47], [-9.662, -9.545, 15.457], [-7.051, -8.86, 15.229], [-14.21, -8.222, 15.474], [-10.292, -2.263, 15.327], [-7.638, -11.655, 15.55], [-14.823, -10.849, 15.46], [-12.493, -4.493, 17.798], [-9.881, -3.811, 17.753], [-7.28, -3.17, 17.745], [-14.427, -2.469, 17.726], [-13.114, -7.152, 17.728], [-10.542, -6.45, 17.726], [-7.95, -5.81, 17.782], [-15.083, -5.134, 17.76], [-13.773, -9.751, 17.757], [-11.166, -9.134, 17.716], [-8.573, -8.453, 17.737], [-15.73, -7.8, 17.728], [-11.82, -11.763, 17.742], [-9.227, -11.108, 17.72], [-6.617, -10.449, 17.715], [-13.984, -4.002, 19.91], [-11.388, -3.337, 19.91], [-8.792, -2.673, 19.91], [-6.196, -2.009, 19.91], [-14.633, -6.658, 19.91], [-12.037, -5.994, 19.91], [-9.441, -5.33, 19.91], [-6.845, -4.666, 19.91], [-15.282, -9.316, 19.91], [-12.686, -8.651, 19.91], [-10.09, -7.987, 19.91], [-7.494, -7.323, 19.91], [-13.335, -11.308, 19.91], [-10.739, -10.644, 19.91], [-8.143, -9.98, 19.91], [-10.955, -4.887, 22.124], [-8.359, -4.223, 22.124], [-15.498, -3.559, 22.124], [-12.902, -2.894, 22.124], [-11.604, -7.544, 22.124], [-9.008, -6.88, 22.124], [-6.412, -6.216, 22.124], [-13.551, -5.552, 22.124], [-12.253, -10.201, 22.124], [-9.657, -9.537, 22.124], [-7.061, -8.873, 22.124], [-14.2, -8.208, 22.124], [-10.306, -2.23, 22.124], [-7.71, -11.53, 22.124], [-14.849, -10.865, 22.124]]}, "notes_on_the_results": {"warnings": ["The ceramic itself would cleave for less than the work of adhesion, at 3.64 J/m².", "By PET-MAD's energies of known phases, these two would react, by 0.50 eV an atom. This is their contact before any new phase has grown."]}, "run_times": ["search of a film's placings with PET-MAD (124 atoms): 81 s on 16 vCPUs (Intel Xeon).", "r²SCAN+rVV10 relaxation of a slab, 5 runs (60 to 124 atoms): 48 to 528 s each on 16 vCPUs (AMD EPYC, Intel Xeon)."]}